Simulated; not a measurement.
{"formula": "HoPO4", "space_group": "I4_1/amd", "property": "relaxed structure and ground state", "method": {"name": "PBE", "program": "our DFT code", "in_general": "The crystal is relaxed with density functional theory in our DFT code, a plane-wave PAW code, using PBE, a GGA functional, with spin. DFT starts from a learned potential's guess (PET-MAD or PET-OMat) where that lies near the starting structure, and from the starting structure too where the guess goes far. A few collinear magnetic orders are tried wherever a moment survives, and the relaxation keeps the starting symmetry unless such an order lowers it. All this is at 0 K, for perfectly ordered crystals, without zero-point energy, spin–orbit coupling, a Hubbard U or long-range dispersion forces.", "caveats": ["Holding 4f in the core can leave false steps in formation energy against La and Lu, which keep it in the valence. We haven't measured them in PBE. A frozen 4f shell overstates the lanthanides' contraction. In our r²SCAN tests against measured cells, insulators' volumes were typically 2% too large with Pr or Nd and 1 to 2% too small with Dy to Tm, against 0.5% too large with Y, La or Lu.", "Our PAW files hold the 4f electrons of Ho in the core, as those of a trivalent ion, so its 4f moments and levels are left out unless a method treats that shell by name."]}, "notes": ["Ho is calculated as trivalent, with its 4f electrons held in the core, so their moment and levels are left out. Its PAW file is pslibrary's, regenerated by Quantum ESPRESSO 7.5's atomic code with an added f projector that was set by agreement with VASP.", "Holding 4f in the core can leave false steps in formation energy against La and Lu, which keep it in the valence. We haven't measured them in PBE. A frozen 4f shell overstates the lanthanides' contraction. In our r²SCAN tests against measured cells, insulators' volumes were typically 2% too large with Pr or Nd and 1 to 2% too small with Dy to Tm, against 0.5% too large with Y, La or Lu."], "structure": {"origin_choice": 2, "cell": {"a": 6.945, "c": 6.033}, "sites": [["Ho", "4a", 0, 0.75, 0.125], ["P", "4b", 0, 0.25, 0.375], ["O", "16h", 0, 0.0752, 0.2135]], "relaxed_in": "PBE", "starting_structure": "a measured one from the Crystallography Open Database", "before_relaxation": {"space_group": "I4_1/amd", "origin_choice": 2, "cell": {"a": 6.877, "c": 6.018}, "sites": [["Ho", "4a", 0, 0.75, 0.125], ["P", "4b", 0, 0.25, 0.375], ["O", "16h", 0, 0.0757, 0.2165]]}}, "values": {"volume_Å3_per_atom": 12.12, "density_g_per_cm3": 5.93, "formation_energy_eV_per_atom": -3.026, "band_gap_eV": 5.91, "least_direct_gap_eV": 5.91, "magnetic_order_without_4f_moments": "none"}, "measured": ["Measured at an unlisted temperature: a = 6.877 Å and c = 6.018 Å (Ni et al., American Mineralogist 80, 21, 1995; COD 9001657). The relaxed volume is 2.2% larger. In the measured cell, the relaxed fractional coordinates put every atom within 0.02 Å of its measured place."], "notes_on_the_results": {"notes": ["Relaxed HoPO₄: space group I4_1/amd, 12 atoms in the primitive cell, 12.12 Å³ per atom, 5.93 g/cm³", "Neighbours: Ho has 8 O (4 at 2.32 and 4 at 2.38 Å) [distorted HoO₈ triangular dodecahedron]. P has 4 O at 1.56 Å. O has 1 P at 1.56 Å and 2 Ho at 2.32 and 2.38 Å. The shortest Ho–Ho distance is 3.79 Å.", "Formation energy: −3.026 eV per atom, from hcp Ho (space group P6_3/mmc), black P (space group Cmce; measured enthalpies start from red P or else from white P, which lies higher) and O₂ molecules.", "Magnetism: no moments survive from a start with parallel spins. Ho's 4f moment is left out, since its 4f electrons are held in the core.", "Band gap (PBE): 5.91 eV, direct, at Γ."]}, "run_times": {"this_calculation": ["Our DFT code, PBE single point, 2 runs (12 atoms): 10 s (256 k-points) and 11 s (4×4×4 k-mesh, spin-polarised) on 4 vCPUs (Intel Xeon).", "Our DFT code, PBE relaxation (12 atoms, 4×4×4 k-mesh, 7 steps): 26 s on 4 vCPUs (Intel Xeon).", "Our DFT code, PBE single point with band energies, 3 runs (12 atoms, 4×4×4 k-mesh): from 7 s (bands at 10 k-points) to 10 s (bands at 60 k-points) on 4 vCPUs (Intel Xeon), summing to 25 s.", "Together these used 4.8 vCPU-minutes."]}}